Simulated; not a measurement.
{"step": "SiH3N(CH3)2* → SiH2N(CH3)2* + H*", "covered_by": "N(CH3)2*, 4 in the cell, or 3.6 a nm²", "face": "CoSi₂(111)", "about": "Part of a network of reactions for the thermal atomic layer deposition of CoSi2 on itself. The slab was cut from the crystal at rev-vdW-DF2's lattice (a = 5.349 Å), and is 10.7 Å thick, with its lowest 50% of atoms held and Si outermost. In rev-vdW-DF2 it had the lowest surface energy of 18 endings of 9 low-index faces that aren't polar, each in its smallest cell, at chemical potentials midway between those of the film's equilibria with its two neighbouring solids. In rev-vdW-DF2's tests of this slab with Cl, CO and an adatom, a finer k-mesh than the energies' moved an energy of adsorption by up to 0.02 eV (1.6%), a wider cell (where the site was the same) by 0.01 eV (1.2%), and more held layers by 0.09 eV (7.5%), where the percentages are of those energies' mean size.", "method": "Plane-wave PAW DFT in our DFT code. rev-vdW-DF2 made the structures and vibrations, from starts that learned potentials proposed, and r²SCAN+rVV10, optB88-vdW and RPBE are single points on those structures. optB88-vdW is close kin to rev-vdW-DF2, so their agreement shows little. RPBE has no dispersion, so it binds large fragments too weakly, to the slab and to each other. A star marks what is adsorbed. Energies are electronic, with no zero-point energy unless they say so. PET-MAD ran with D3 dispersion. The slab is Co36Si72, with its lowest 54 atoms held, in a cell of 1.12 nm² by 30 Å, with a dipole correction. Its k-mesh is 2×2 shifted for structures and 3×3 shifted for energies, which are extrapolated from a Gaussian smearing of 0.2 eV. Each energy had a search for lower electronic states. rev-vdW-DF2's also tested for a magnet, and the other methods have spin only where it found one. In a bond or a structure the slab's atoms are marked (s) and the layer's (l), and z is from the slab's highest atom under the layer alone. Atoms count as bonded within 1.22 times the sum of their covalent radii plus 0.1 Å, and hollows of different stacking aren't told apart. Wavenumbers are with the slab held still, so by the reduced mass the stretch of a bond to one of its atoms is too low, by up to about half where that atom is much the lighter. The layer is held still too, so the stretch of a heavy atom's bond to one of its light atoms can be several times too low. The layer's copies are spectators, and whatever the equation names is added to them. Every structure has that same count, which stay whole on the slab but are arranged anew, and its energy is taken against the layer alone, as its own search arranged it, which needn't be the lowest way. What is added can squeeze the spectators into the rest of a small cell, which can cost more than on a wide face at this coverage. Only a metal atom that is added, bare or in a complex, may bond to spectators, and not if one of its ligands is their like. Any other bond to one counts as another species, and so as another step. Whether such a layer would form, or last at a process's temperature, isn't tested here. Each reactant and product is at its lowest found, in a cell of its own with the whole layer. But SiH3N(CH3)2* was sought by landing the free molecule, so a lower form may lie behind a barrier. A path may pass through such a form, and the values still count from the given one.", "the_layer_alone_in_rev-vdW-DF2": {"copies_by_their_bonds": {"N to 1 Co and 1 Si": 4}}, "search": "The learned potential PET-MAD began 18 scans and 40 guesses with the bonds half made, tried tops in 112 further arrangements of the spectators, and refined the lowest. A further search put DFT's top on the clean face among the spectators. DFT tried only the lowest few paths, and a lower one may exist. Moves between sites, of the spectators too, are taken to be faster than the step.", "known_errors": ["Against 15 barriers of small molecules on Ru, Rh, Ir and NiAl, derived from measurements (three are those of functionals that match molecular beams, one of them RPBE), the mean absolute error was 0.41 eV (46% of the mean size) in rev-vdW-DF2, 0.50 (55%) in r²SCAN+rVV10, 0.35 (39%) in optB88-vdW and 0.16 (18%) in RPBE. On average rev-vdW-DF2 put the 7 from the gas 0.56 eV (77%) too low, the 5 splittings on the surface 0.29 eV (31%) too low and the 3 recombinations 0.28 eV (22%) too high. In rev-vdW-DF2, 29 differences between them of over 0.2 eV (0.87 on average) were 58% off, and 86% had the right sign. So rev-vdW-DF2 missed our pass mark (0.2 eV and 25%, with differences under 50% off and 85% right in sign). RPBE met it. Trends between faces are barely tested. No measured case had a halogen, a precursor or a large ligand, or was on Mo or a silicide.", "That check is of clean faces. Among spectators only two values were checked, water's binding among O on Ru and CO's barrier to burning among O on Rh (with 0.44 of a layer, against the measured 0.5), and the mean absolute error was 0.18 eV (20% of the mean size) in rev-vdW-DF2, 0.33 (37%) in r²SCAN+rVV10, 0.18 (21%) in optB88-vdW and 0.27 (30%) in RPBE. These are too few for a pass.", "A lower arrangement may exist. A fragment that is no step's reactant has seldom had such a start.", "Of 161 random states and tops on covered faces, a search twice as long from another seed found one lower by over 0.1 eV for 29 (18%), by 1.12 eV at most, and only a higher one for 25. It found one for 1 of the 2 that had none.", "In 14 random cases with no spin in the narrower cells, VASP's r²SCAN+rVV10 gave the saddles' heights over their two ends within 0.008 eV of this program's on average (1.0% of their mean size), and 0.04 eV at worst."], "outcome": "The top is a saddle that was converged on DFT's forces, with a negative curvature along its mode. DFT relaxations from its two sides gave the structures before and after it. Those could stop at 0.05 eV/Å, so either may be a shelf and no true minimum.", "top_above_the_reactants_eV": {"covered": {"rev-vdW-DF2": 0.71, "r²SCAN+rVV10": 0.76, "optB88-vdW": 0.78, "RPBE": 1.18, "range": "0.47 eV, 55% of their mean size (0.07 eV without RPBE)"}, "clean": {"rev-vdW-DF2": 0.42, "r²SCAN+rVV10": 0.33, "optB88-vdW": 0.49, "RPBE": 0.5}}, "top_above_the_free_molecule_eV": {"covered": {"rev-vdW-DF2": 0.27, "r²SCAN+rVV10": 0.26, "optB88-vdW": 0.18, "RPBE": 1.55, "range": "1.37 eV, 242% of their mean size (0.09 eV without RPBE)", "signs": "agree"}, "clean": {"rev-vdW-DF2": -0.58, "r²SCAN+rVV10": -0.82, "optB88-vdW": -0.54, "RPBE": 0.57}}, "rise_of_the_top_from_the_clean_face_eV": {"rev-vdW-DF2": 0.85, "r²SCAN+rVV10": 1.08, "optB88-vdW": 0.73, "RPBE": 0.99, "range": "0.35 eV, 38% of their mean size (0.35 eV without RPBE)", "signs": "agree"}, "rates": {"about": "By transition-state theory, at kT/h over the highest in free energy of the top and the two sides, with no tunnelling, diffusion or count of equivalent paths. Where two fragments meet, a constant is per site, and is to be multiplied by both coverages. The adsorbate's atoms vibrate harmonically on a rigid slab, with imaginary modes and those under 50 cm⁻¹ raised to that, which understates the entropy of what is loosely bound. They leave out the layer's own vibrations and the entropy of its arrangements. The products apart have no energy here, so no rise to them is counted.", "°C": [200, 300, 400], "forward": {"rev-vdW-DF2_zero_point_change_to_the_top_eV": -0.06, "rev-vdW-DF2_prefactor_over_the_top_at_300_°C_per_s": "2.2e+11", "log10_rate_constant_per_s": {"rev-vdW-DF2": [4.4, 5.6, 6.5], "r²SCAN+rVV10": [3.8, 5.1, 6.1], "optB88-vdW": [3.7, 5.0, 6.0], "RPBE": [-0.6, 1.5, 3.0], "range": [5.0, 4.1, 3.5], "range_without_RPBE": [0.7, 0.6, 0.5]}}, "from_the_gas": {"about": "Of an ideal gas that is trapped at every collision, and then either leaves or takes this step, on 15 sites a nm². It assumes a free way to where the path begins, which may be a ready hole in the layer, so the real chance may be orders of magnitude lower.", "collisions_per_site_and_s_at_10_Pa": [9300.0, 8500.0, 7800.0], "log10_chance_per_collision_if_the_way_in_is_free": {"rev-vdW-DF2": [-7.8, -7.2, -6.7], "r²SCAN+rVV10": [-7.7, -7.1, -6.7], "optB88-vdW": [-6.9, -6.5, -6.1], "RPBE": [-21.5, -18.5, -16.4], "range": [14.6, 12.0, 10.3], "range_without_RPBE": [0.9, 0.7, 0.6]}}}, "in_rev-vdW-DF2": {"apart": {"SiH3N(CH3)2*": "it lies clear of the slab"}, "along_the_path": {"before": {"eV_against_the_top_on_the_structures_mesh": -0.57, "parting_Si10–H11_Å": 1.51, "bonded": "it lies clear of the slab"}, "top": {"eV_against_the_top_on_the_structures_mesh": 0.0, "parting_Si10–H11_Å": 1.97, "bonded": "Si to 1 Si; H to 1 Si"}, "after": {"eV_against_the_top_on_the_structures_mesh": -0.91, "parting_Si10–H11_Å": 3.06, "bonded": "Si to 1 Si; H to 1 Co and 1 Si"}}, "at_the_top": {"bonds_to_the_slab_Å": {"Si10–Si(s)": [2.56], "H11–Si(s)": [1.6]}, "own_bonds_Å": {"C1–N5": 1.45, "N5–C6": 1.45, "N5–Si10": 1.75, "Si10–H12": 1.49, "Si10–H13": 1.49}, "bader_charge_e": -0.37, "bader_charges_e": {"C1": 0.35, "N5": -1.42, "C6": 0.36, "Si10": 2.28}, "work_function_eV": {"the_layer_alone": 3.21, "with_it": 3.26}, "wavenumbers_cm-1": "515i 59 77 110 114 139 176 212 222 290 341 369 481 605 626 729 787 824 983 1054 1080 1128 1183 1263 1392 1411 1421 1429 1448 1469 1612 2094 2182 2862 2873 2899 2911 3005 3023", "to_the_nearest_spectators_Å": ["H11–H(l) 2.00", "H11–H(l) 2.07", "H2–H(l) 2.12"], "structure_Å": "C1 0.00 0.00 3.83; H2 0.71 -0.04 2.99; H3 0.56 -0.16 4.77; H4 -0.43 1.02 3.86; N5 -1.00 -1.03 3.65; C6 -1.97 -1.08 4.74; H7 -2.63 -1.95 4.62; H8 -1.45 -1.18 5.71; H9 -2.60 -0.17 4.79; Si10 -1.21 -1.88 2.15; H11 -2.45 -0.51 1.49; H12 -1.96 -3.07 2.63; H13 0.20 -2.04 1.67; Si(s) -2.01 -0.78 -0.02; H(l) -4.09 -1.63 1.70; H(l) -2.45 1.09 2.80; H(l) 1.67 1.23 1.58"}}, "notes": ["SiH3N(CH3)2* is bound differently on the clean face (N to 1 Si), so the two faces' values are of unlike states.", "On the clean face, the saddle's mode hardly changes the reacting Si–H distance, so it's mainly another motion, such as a turn, a slide or an approach to the slab.", "The two faces' tops are bound in unlike ways, so their difference includes a change of path.", "In RPBE the reactant lies above the free molecule at this structure, so barriers and rates from that state mean little there."], "run_times": ["a search for a fragment's layers with the learned potential PET-MAD (189 atoms): 5,840 s on 16 vCPUs (AMD EPYC).", "anneals by molecular dynamics, and relaxations with a learned potential, and not DFT (144 atoms): 57 s on one shared H100.", "relaxations with a learned potential, and not DFT (144 atoms): 1 s on one shared H100.", "rev-vdW-DF2 relaxation of a slab in our DFT code, 5 runs (144 atoms): 57 to 178 s each on 16 vCPUs (AMD EPYC).", "rev-vdW-DF2 single point on a slab in our DFT code, with a search for lower electronic states, 3 runs (144 to 157 atoms): 74 to 725 s each on 16 vCPUs (Intel Xeon).", "a search for a fragment's poses with the learned potential PET-MAD (121 atoms): 1,353 s on 16 vCPUs (AMD EPYC).", "a search for a step's saddles with the learned potential PET-MAD, 3 runs (121 to 157 atoms): 1,757 to 6,248 s each on 16 vCPUs (AMD EPYC, Intel Xeon).", "a search for a fragment's poses among spectators with the learned potential PET-MAD (157 atoms): 903 s on 16 vCPUs (AMD EPYC).", "rev-vdW-DF2 search for a saddle and its ends in our DFT code, with the learned potential PET-MAD choosing the steps, 3 runs (157 atoms): 1,386 to 1,703 s each on 16 vCPUs (AMD EPYC, Intel Xeon).", "r²SCAN+rVV10 single point on a slab in our DFT code, with a search for lower electronic states, 2 runs (144 to 157 atoms): 181 to 220 s each on 16 vCPUs (AMD EPYC).", "optB88-vdW single point on a slab in our DFT code, with a search for lower electronic states, 2 runs (144 to 157 atoms): 76 to 79 s each on 16 vCPUs (AMD EPYC).", "RPBE single point on a slab in our DFT code, with a search for lower electronic states, 2 runs (144 to 157 atoms): 48 to 78 s each on 16 vCPUs (AMD EPYC).", "rev-vdW-DF2 force constants of an adsorbate by finite differences in our DFT code, 3 runs (157 atoms): 479 to 751 s each on 16 vCPUs (AMD EPYC, Intel Xeon)."]}